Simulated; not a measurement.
{"material": "amorphous SiO₂/largely crystalline HfO₂ with an oxide layer of 75% Ce and 25% V", "family": "dipole layers between amorphous silica and largely crystalline hafnia", "design": {"dopant": "V", "codopant": "Ce", "share": 75}, "added_cations_1e14_per_cm2": {"Ce": 5.44, "V": 1.81}, "method": "Learned potentials made this structure. NEP89 quenched the two films, and PET-MAD relaxed them, and then, with every mass set to 25 u, melted the middle of the stack at 5000 K, held it at 3200 K for 4.5 ps, cooled it to 1400 K in 9 ps and then to 100 K, and relaxed it. r²SCAN at 500 eV (PAW, Γ point, dipole correction) then relaxed it for up to 12 steps, towards 0.12 eV/Å. Atoms tagged 0 stayed where the potentials put them, and those tagged 2 moved as one body. The undoped stacks' and crystalline oxides' values were calculated beforehand in the DFT code, with the same PAW files. A threshold shift is the vacuum step of a blank, which is the same stack with a layer of HfO₂, less this stack's.", "check_against_measurements": "This method missed its check: for six elements, differences between mean shifts were 0.32 V off, where 0.25 was allowed and predicting no change gives 0.44. That supports a large change's direction, and not its size. The other quantities are unchecked. No measured shift was compared for Ce. No measured shift was compared for V.", "limits": "There is no silicon channel, gate metal or fixed charge, and the layer was put at the interface by hand. The potentials have no explicit long-range electrostatics. PET-MAD's energies favour large dipoles more than r²SCAN's do, so it probably exaggerates differences between layers. The slab's free faces can set its gap. The melt's height is fixed by an assumed volume for each oxide, which the added thickness mostly repeats.", "note": "This is one small glass. Its step scatters from glass to glass by 0.6 to 1.2 V, depending on the layer, so only the mean of many is a prediction. A state's shares are as the DFT code divides it among the atoms, and another division would give other shares.", "zero_of_the_shifts": "The blank only adds HfO₂ to HfO₂, which should shift nothing, yet its vacuum step lies 0.26 ± 0.05 V from that of the stack with no layer, for an unknown cause. So the zero of these shifts is unsure by about that much, and those from the blank were mostly more negative than the measured ones.", "threshold_shift_of_all_cells_V": {"mean": -0.461, "standard_error": 0.061, "cells": 122, "mean_from_the_stack_with_no_layer": -0.198}, "r2SCAN": {"vacuum_step_hafnia_less_silica_eV": -1.065, "slab_gap_eV": 1.474, "highest_filled_state_shares": {"Si": 0.0, "O": 0.93, "Hf": 0.05, "V": 0.0, "Ce": 0.02}, "lowest_empty_state_shares": {"Si": 0.0, "O": 0.04, "Hf": 0.0, "V": 0.0, "Ce": 0.95}, "threshold_shift_V": -0.415, "largest_force_left_eV_per_angstrom": 0.106, "dopants": {"Ce": {"effective_coordination_number": 5.31, "oxygen_bond_angstrom": 2.239, "share_of_its_oxygens_on_Si": 0.25, "share_of_its_oxygens_on_Hf": 0.81}, "V": {"effective_coordination_number": 4.08, "oxygen_bond_angstrom": 1.747, "share_of_its_oxygens_on_Si": 0.11, "share_of_its_oxygens_on_Hf": 0.78}}, "Si_O_Si_bridges": 42, "oxygens_on_one_Si": 12, "O_O_bonds": 0}, "structure_from_the_learned_potentials": {"cell_angstrom": [10.5, 10.5, 30.0], "elements": "Si O Si O O O O O O Si O O Si O O O Si O O O Si O O O Si O O O O O Si O Si Si Si Si Si Si O O O O O Si Si O O O Si O O Si O Si Si O O Si O Si O O O O Si O O O O O Si O O Hf O O O O O O O O Hf Hf O Hf O O Hf O O O O O O O O O Hf Hf Hf Hf Hf Hf Hf O Hf O O O O O Hf Hf Hf Hf O O O Hf O O O Hf O O O Hf O O O O O Hf Hf O O O O Hf O Hf O O V O Ce O O O O O O O Ce Ce O Ce O O Ce O V O O O Ce O O", "tags": "0010100110000100011111110000010100001110001101101101011001100100011011102112212211121121212121122212121112211112112122112222112222121221121212211111111111111111111111111", "positions_angstrom": [[4.132, 8.754, 6.16], [2.688, 8.373, 5.458], [0.82, 6.566, 14.892], [7.721, 10.191, 6.521], [0.143, 1.372, 15.465], [3.812, 10.216, 6.768], [1.936, 1.716, 6.278], [4.172, 3.173, 10.422], [4.636, 8.243, 12.196], [5.612, 3.394, 6.872], [0.353, 2.418, 8.368], [10.269, 0.332, 6.874], [8.254, 7.881, 8.695], [9.196, 2.98, 10.531], [8.756, 3.938, 8.13], [3.432, 5.638, 8.578], [9.342, 2.672, 8.961], [1.848, 2.128, 10.793], [10.184, 5.133, 11.697], [6.347, 1.782, 10.515], [4.782, 8.24, 10.589], [6.532, 4.542, 10.714], [3.573, 8.524, 17.461], [1.638, 6.354, 10.473], [0.407, 1.832, 6.83], [3.043, 1.366, 8.548], [9.001, 9.326, 8.678], [4.945, 4.82, 6.448], [0.233, 7.231, 5.779], [1.316, 6.523, 13.293], [9.237, 6.753, 6.218], [3.374, 8.129, 9.82], [8.638, 3.799, 6.503], [2.546, 6.866, 9.203], [3.883, 5.871, 7.023], [1.753, 7.31, 6.305], [1.21, 5.676, 11.903], [7.875, 3.224, 14.502], [4.018, 0.672, 10.952], [9.83, 2.774, 6.002], [2.514, 5.866, 6.128], [5.71, 3.415, 8.476], [7.528, 7.238, 19.021], [1.744, 2.805, 12.264], [7.04, 8.724, 6.302], [2.211, 4.387, 12.152], [1.529, 7.721, 15.791], [8.46, 1.379, 8.484], [5.764, 3.242, 10.055], [0.175, 2.771, 12.681], [4.424, 7.41, 7.048], [8.806, 8.088, 15.517], [5.634, 8.903, 5.498], [6.811, 6.214, 10.832], [9.527, 3.668, 11.971], [9.16, 6.843, 7.841], [8.917, 5.226, 5.79], [3.264, 1.815, 10.102], [8.012, 7.055, 10.086], [3.354, 1.25, 6.979], [6.888, 8.104, 7.823], [7.359, 7.508, 15.914], [7.098, 3.296, 6.206], [4.581, 2.198, 6.468], [8.854, 0.055, 7.634], [1.08, 5.178, 15.705], [5.739, 9.522, 10.156], [1.863, 7.658, 7.925], [0.289, 3.278, 17.863], [5.48, 6.827, 10.155], [5.627, 0.392, 11.081], [8.114, 7.74, 5.555], [9.177, 1.615, 24.488], [4.917, 3.713, 16.422], [7.967, 5.068, 20.811], [6.368, 1.613, 24.538], [9.178, 5.118, 24.485], [2.746, 1.562, 20.862], [1.438, 3.364, 22.726], [3.933, 8.614, 24.489], [8.217, 8.704, 20.94], [5.417, 3.529, 18.746], [8.983, 0.448, 15.737], [10.472, 10.362, 24.115], [8.168, 1.398, 17.243], [4.154, 10.346, 20.374], [3.928, 1.62, 24.484], [6.38, 3.78, 14.78], [7.805, 1.615, 23.015], [2.632, 3.511, 19.031], [3.969, 6.863, 22.529], [5.185, 5.135, 20.704], [9.184, 8.616, 24.488], [5.032, 6.734, 14.515], [3.76, 5.37, 16.918], [3.925, 5.118, 24.49], [6.367, 5.113, 24.539], [3.963, 3.371, 22.529], [6.49, 5.285, 19.22], [5.222, 6.864, 24.115], [1.614, 1.744, 19.11], [2.556, 5.115, 23.013], [4.364, 10.379, 16.928], [9.614, 10.396, 20.231], [3.59, 6.734, 20.304], [6.688, 3.365, 22.725], [10.475, 6.864, 24.11], [9.706, 5.684, 17.723], [7.986, 1.638, 14.496], [8.082, 1.642, 20.754], [2.739, 5.077, 20.989], [9.214, 3.363, 22.531], [1.997, 1.803, 15.269], [1.97, 4.894, 17.538], [7.805, 5.115, 23.014], [9.295, 3.377, 20.503], [9.217, 10.363, 22.531], [1.118, 5.115, 24.536], [0.106, 1.787, 20.466], [4.099, 3.416, 20.429], [1.118, 1.613, 24.542], [6.374, 8.616, 24.54], [6.691, 10.363, 22.723], [5.217, 3.365, 24.113], [0.08, 4.873, 20.329], [5.284, 1.709, 16.817], [6.693, 6.866, 22.728], [5.225, 10.363, 24.113], [1.441, 10.365, 22.726], [3.968, 10.361, 22.532], [2.961, 8.63, 20.808], [9.218, 6.866, 22.528], [3.038, 0.315, 18.671], [2.56, 8.616, 23.015], [2.554, 1.615, 23.015], [2.793, 2.987, 16.61], [8.201, 3.705, 18.673], [1.444, 6.866, 22.721], [9.63, 9.02, 16.596], [10.468, 3.363, 24.115], [5.243, 1.584, 20.446], [7.809, 8.615, 23.016], [1.124, 8.613, 24.538], [8.826, 3.877, 15.711], [6.969, 8.753, 19.671], [0.127, 8.633, 19.929], [1.463, 8.822, 17.614], [2.006, 6.554, 18.783], [2.548, 2.006, 13.38], [2.617, 0.112, 15.983], [0.345, 0.229, 18.521], [8.377, 9.321, 14.471], [8.3, 3.78, 13.008], [5.578, 10.031, 18.677], [5.279, 7.108, 16.687], [6.751, 1.589, 18.74], [5.354, 9.341, 15.555], [5.022, 5.081, 13.273], [5.052, 6.797, 18.9], [3.979, 4.104, 14.579], [6.192, 8.675, 13.669], [9.73, 6.944, 14.838], [9.36, 4.116, 17.354], [6.801, 6.46, 12.425], [6.3, 5.187, 17.12], [8.025, 10.077, 19.021], [9.751, 6.733, 20.188], [6.182, 0.03, 12.537], [5.656, 8.765, 20.747]]}, "structure_after_r2SCAN": {"cell_angstrom": [10.5, 10.5, 30.0], "elements": "Si O Si O O O O O O Si O O Si O O O Si O O O Si O O O Si O O O O O Si O Si Si Si Si Si Si O O O O O Si Si O O O Si O O Si O Si Si O O Si O Si O O O O Si O O O O O Si O O Hf O O O O O O O O Hf Hf O Hf O O Hf O O O O O O O O O Hf Hf Hf Hf Hf Hf Hf O Hf O O O O O Hf Hf Hf Hf O O O Hf O O O Hf O O O Hf O O O O O Hf Hf O O O O Hf O Hf O O V O Ce O O O O O O O Ce Ce O Ce O O Ce O V O O O Ce O O", "tags": "0010100110000100011111110000010100001110001101101101011001100100011011102112212211121121212121122212121112211112112122112222112222121221121212211111111111111111111111111", "positions_angstrom": [[4.132, 8.754, 6.16], [2.688, 8.373, 5.458], [0.816, 6.528, 14.776], [7.721, 10.191, 6.521], [0.151, 1.34, 15.336], [3.812, 10.216, 6.768], [1.936, 1.716, 6.278], [4.177, 3.156, 10.432], [4.643, 8.208, 12.143], [5.612, 3.394, 6.872], [0.353, 2.418, 8.368], [10.269, 0.332, 6.874], [8.254, 7.881, 8.695], [9.198, 2.961, 10.524], [8.756, 3.938, 8.13], [3.432, 5.638, 8.578], [9.342, 2.672, 8.961], [1.828, 2.124, 10.735], [10.172, 5.136, 11.652], [6.344, 1.763, 10.496], [4.798, 8.224, 10.544], [6.531, 4.524, 10.692], [3.574, 8.519, 17.328], [1.608, 6.38, 10.433], [0.407, 1.832, 6.83], [3.043, 1.366, 8.548], [9.001, 9.326, 8.678], [4.945, 4.82, 6.448], [0.233, 7.231, 5.779], [1.342, 6.534, 13.202], [9.237, 6.753, 6.218], [3.39, 8.126, 9.789], [8.638, 3.799, 6.503], [2.546, 6.866, 9.203], [3.883, 5.871, 7.023], [1.753, 7.31, 6.305], [1.193, 5.681, 11.836], [7.834, 3.187, 14.384], [4.012, 0.645, 10.922], [9.83, 2.774, 6.002], [2.514, 5.866, 6.128], [5.71, 3.415, 8.476], [7.534, 7.217, 18.815], [1.747, 2.824, 12.188], [7.04, 8.724, 6.302], [2.205, 4.4, 12.05], [1.523, 7.666, 15.689], [8.46, 1.379, 8.484], [5.765, 3.219, 10.043], [0.194, 2.802, 12.663], [4.424, 7.41, 7.048], [8.814, 8.064, 15.341], [5.634, 8.903, 5.498], [6.816, 6.19, 10.797], [9.53, 3.672, 11.941], [9.16, 6.843, 7.841], [8.917, 5.226, 5.79], [3.263, 1.803, 10.091], [8.014, 7.048, 10.08], [3.354, 1.25, 6.979], [6.888, 8.104, 7.823], [7.352, 7.489, 15.685], [7.098, 3.296, 6.206], [4.581, 2.198, 6.468], [8.854, 0.055, 7.634], [1.067, 5.123, 15.554], [5.76, 9.506, 10.134], [1.863, 7.658, 7.925], [0.241, 3.269, 17.719], [5.488, 6.802, 10.118], [5.619, 0.376, 11.057], [8.114, 7.74, 5.555], [9.173, 1.605, 24.282], [4.909, 3.689, 16.322], [7.975, 5.058, 20.613], [6.364, 1.603, 24.333], [9.174, 5.108, 24.28], [2.738, 1.534, 20.655], [1.434, 3.354, 22.521], [3.93, 8.604, 24.284], [8.204, 8.685, 20.744], [5.387, 3.517, 18.56], [8.993, 0.425, 15.594], [10.468, 10.352, 23.909], [8.216, 1.404, 17.091], [4.141, 10.328, 20.177], [3.924, 1.61, 24.278], [6.322, 3.705, 14.652], [7.802, 1.605, 22.81], [2.599, 3.5, 18.875], [3.965, 6.853, 22.324], [5.193, 5.097, 20.529], [9.18, 8.606, 24.283], [4.997, 6.706, 14.406], [3.74, 5.327, 16.832], [3.921, 5.108, 24.284], [6.363, 5.103, 24.334], [3.959, 3.361, 22.324], [6.49, 5.263, 19.048], [5.218, 6.854, 23.909], [1.609, 1.723, 18.912], [2.553, 5.105, 22.808], [4.354, 10.371, 16.751], [9.59, 10.383, 20.04], [3.599, 6.729, 20.127], [6.684, 3.355, 22.52], [10.471, 6.854, 23.905], [9.676, 5.686, 17.555], [7.981, 1.603, 14.353], [8.088, 1.628, 20.544], [2.739, 5.08, 20.785], [9.21, 3.353, 22.326], [1.997, 1.78, 15.118], [1.937, 4.868, 17.402], [7.801, 5.105, 22.809], [9.308, 3.357, 20.303], [9.213, 10.353, 22.325], [1.115, 5.105, 24.331], [0.102, 1.769, 20.272], [4.086, 3.4, 20.235], [1.114, 1.603, 24.337], [6.37, 8.606, 24.335], [6.688, 10.353, 22.517], [5.214, 3.355, 23.907], [0.078, 4.868, 20.145], [5.28, 1.686, 16.672], [6.689, 6.856, 22.523], [5.221, 10.353, 23.908], [1.438, 10.355, 22.521], [3.964, 10.351, 22.326], [2.942, 8.624, 20.59], [9.214, 6.856, 22.323], [3.031, 0.301, 18.471], [2.557, 8.606, 22.81], [2.55, 1.605, 22.81], [2.751, 2.928, 16.502], [8.163, 3.694, 18.503], [1.44, 6.856, 22.515], [9.615, 8.982, 16.444], [10.464, 3.353, 23.91], [5.235, 1.564, 20.25], [7.806, 8.605, 22.811], [1.121, 8.603, 24.332], [8.792, 3.862, 15.56], [6.938, 8.729, 19.469], [0.103, 8.605, 19.742], [1.459, 8.776, 17.504], [1.988, 6.566, 18.592], [2.612, 2.034, 13.257], [2.641, 0.081, 15.763], [0.34, 0.189, 18.348], [8.428, 9.295, 14.282], [8.269, 3.783, 12.922], [5.569, 9.992, 18.491], [5.245, 7.097, 16.544], [6.742, 1.558, 18.571], [5.383, 9.304, 15.449], [4.994, 5.06, 13.184], [5.082, 6.806, 18.756], [3.929, 4.129, 14.496], [6.248, 8.633, 13.568], [9.734, 6.907, 14.681], [9.32, 4.114, 17.2], [6.806, 6.446, 12.386], [6.303, 5.168, 16.948], [8.01, 10.041, 18.823], [9.726, 6.725, 20.02], [6.144, 0.031, 12.522], [5.647, 8.756, 20.576]]}, "run_times": ["melt and quench of 2 cells with the learned potential PET-MAD, 64 runs (169 atoms): 2,076 to 7,426 s each on 4 vCPUs (AMD EPYC, Intel Xeon).", "r²SCAN relaxation, 126 runs (169 atoms): 527 to 4,284 s each on 16 vCPUs (AMD EPYC, Intel Xeon).", "HSE06 single point, 4 runs (169 atoms): 1,064 to 1,341 s each on 16 vCPUs (AMD EPYC, Intel Xeon).", "r²SCAN relaxation, with no result as it passed its time limit: 21,604 s on 16 vCPUs (Intel Xeon)."]}